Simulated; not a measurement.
{"formula": "Sc3N2S", "space_group": "P-3m1", "property": "Bader charges", "method": {"name": "r²SCAN, with Bader's analysis of the density", "program": "our DFT code", "known_error": "In our tests on over 100 crystals, our DFT code's and VASP's mean charges of an element differed by 0.01 e in the median, and by about 0.3 e at most, in perchlorates, where our DFT code's match a calculation with all the electrons."}, "notes": ["A Bader charge is not an oxidation state: in a salt it's usually smaller, and in an alloy it also counts how the atoms share the space.", "Our own script averages the atoms' charges, and gives any maximum of the density on a bond between two like atoms of a non-metal or metalloid to those atoms.", "Electrons between the atoms, as in an electride, count as an atom's unless the density has a maximum there."], "values": {"mean_charges_e": {"Sc": 1.77, "N": -1.96, "S": -1.4}, "mean_basin_volumes_Å3": {"Sc": 9.4, "N": 14.9, "S": 21.7}}, "structure": {"cell": {"a": 3.306, "c": 8.426}, "sites": [["Sc", "1a", 0, 0, 0], ["Sc", "2d", "1/3", "2/3", 0.2905], ["N", "2d", "1/3", "2/3", 0.8427], ["S", "1b", 0, 0, 0.5]], "relaxed_in": "r²SCAN", "starting_structure": "a calculated one from the Open Quantum Materials Database"}, "ground_state": {"method": "r²SCAN", "program": "our DFT code", "energy_above_hull_meV_per_atom": 29, "magnetic_order": "none"}, "notes_on_the_results": {"notes": ["The remaining notes are on the crystal's structure and ground state.", "Another structure of this formula, one from OQMD in space group P6_3/mmc, lies 8 meV per atom below the crystal."]}, "run_times": {"this_property": ["Our DFT code, r²SCAN single point with Bader charges (6 atoms, 1,125 k-points): 13 s on 4 vCPUs (Intel Xeon)."]}}